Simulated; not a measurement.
{"step": "SiH4* → SiH3* + H*", "covered_by": "Cl*, 14 in the cell, or 8.8 a nm²", "face": "MnP-type RhSi(011)", "about": "Part of a network of reactions for the thermal atomic layer deposition of RhSi on itself. The slab was cut from the crystal at rev-vdW-DF2's lattice (a = 5.570, b = 3.107, c = 6.393 Å), and is 7.0 Å thick, with its lowest 50% of atoms held and Si outermost. In rev-vdW-DF2 it had the lowest surface energy of 38 endings of 9 low-index faces that aren't polar, each in its smallest cell, at chemical potentials midway between those of the film's equilibria with its two neighbouring solids. In rev-vdW-DF2's tests of this slab with Cl, CO and an adatom, a finer k-mesh than the energies' moved an energy of adsorption by up to 0.02 eV (1.2%), and more held layers by 0.05 eV (3.8%), where the percentages are of those energies' mean size. The film is taken to be this form of the crystal, though it may grow in another, or be amorphous.", "method": "Plane-wave PAW DFT in our DFT code. rev-vdW-DF2 made the structures and vibrations, from starts that learned potentials proposed, and r²SCAN+rVV10, optB88-vdW and RPBE are single points on those structures. optB88-vdW is close kin to rev-vdW-DF2, so their agreement shows little. RPBE has no dispersion, so it binds large fragments too weakly, to the slab and to each other. A star marks what is adsorbed. Energies are electronic, with no zero-point energy unless they say so. PET-MAD ran with D3 dispersion. The slab is Rh48Si48, with its lowest 48 atoms held, in a cell of 1.58 nm² by 27.5 Å, with a dipole correction. Its k-mesh is 2×2 shifted for structures and 2×2 shifted for energies, which are extrapolated from a Gaussian smearing of 0.2 eV. Each energy had a search for lower electronic states. rev-vdW-DF2's also tested for a magnet, and the other methods have spin only where it found one. In a bond or a structure the slab's atoms are marked (s) and the layer's (l), and z is from the slab's highest atom under the layer alone. Atoms count as bonded within 1.22 times the sum of their covalent radii plus 0.1 Å, and hollows of different stacking aren't told apart. Wavenumbers are with the slab held still, so by the reduced mass the stretch of a bond to one of its atoms is too low, by up to about half where that atom is much the lighter. The layer is held still too, so the stretch of a heavy atom's bond to one of its light atoms can be several times too low. The layer's copies are spectators, and whatever the equation names is added to them. Every structure has that same count, which stay whole on the slab but are arranged anew, and its energy is taken against the layer alone, as its own search arranged it, which needn't be the lowest way. What is added can squeeze the spectators into the rest of a small cell, which can cost more than on a wide face at this coverage. Only a metal atom that is added, bare or in a complex, may bond to spectators, and not if one of its ligands is their like. Any other bond to one counts as another species, and so as another step. Whether such a layer would form, or last at a process's temperature, isn't tested here. Each reactant and product is at its lowest found, in a cell of its own with the whole layer. But SiH4* was sought by landing the free molecule, so a lower form may lie behind a barrier. A path may pass through such a form, and the values still count from the given one.", "the_layer_alone_in_rev-vdW-DF2": {"copies_by_their_bonds": {"Cl to 1 Si": 8, "Cl to 2 Rh": 6}}, "search": "The learned potential PET-MAD began 18 scans and 40 guesses with the bonds half made, tried tops in 32 further arrangements of the spectators, and refined the lowest. DFT tried 3 of its lowest paths, and a lower one may exist. Moves between sites, of the spectators too, are taken to be faster than the step.", "known_errors": ["Against 15 barriers of small molecules on Ru, Rh, Ir and NiAl, derived from measurements (three are those of functionals that match molecular beams, one of them RPBE), the mean absolute error was 0.41 eV (46% of the mean size) in rev-vdW-DF2, 0.50 (55%) in r²SCAN+rVV10, 0.35 (39%) in optB88-vdW and 0.16 (18%) in RPBE. On average rev-vdW-DF2 put the 7 from the gas 0.56 eV (77%) too low, the 5 splittings on the surface 0.29 eV (31%) too low and the 3 recombinations 0.28 eV (22%) too high. In rev-vdW-DF2, 29 differences between them of over 0.2 eV (0.87 on average) were 58% off, and 86% had the right sign. So rev-vdW-DF2 missed our pass mark (0.2 eV and 25%, with differences under 50% off and 85% right in sign). RPBE met it. Trends between faces are barely tested. No measured case had a halogen, a precursor or a large ligand, or was on Mo or a silicide.", "That check is of clean faces. Among spectators only two values were checked, water's binding among O on Ru and CO's barrier to burning among O on Rh (with 0.44 of a layer, against the measured 0.5), and the mean absolute error was 0.18 eV (20% of the mean size) in rev-vdW-DF2, 0.33 (37%) in r²SCAN+rVV10, 0.18 (21%) in optB88-vdW and 0.27 (30%) in RPBE. These are too few for a pass.", "A lower arrangement may exist. A fragment that is no step's reactant has seldom had such a start.", "Of 161 random states and tops on covered faces, a search twice as long from another seed found one lower by over 0.1 eV for 29 (18%), by 1.12 eV at most, and only a higher one for 25. It found one for 1 of the 2 that had none.", "In 14 random cases with no spin in the narrower cells, VASP's r²SCAN+rVV10 gave the saddles' heights over their two ends within 0.008 eV of this program's on average (1.0% of their mean size), and 0.04 eV at worst."], "outcome": "The top is a saddle that was converged on DFT's forces, with a negative curvature along its mode. DFT relaxations from its two sides gave the structures before and after it. Those could stop at 0.05 eV/Å, so either may be a shelf and no true minimum. The saddle's mode hardly changes the reacting Si–H distance, so it's mainly another motion, such as a turn, a slide or an approach to the slab.", "top_above_the_reactants_eV": {"covered": {"rev-vdW-DF2": 0.3, "r²SCAN+rVV10": 0.27, "optB88-vdW": 0.41, "RPBE": 1.0, "range": "0.73 eV, 147% of their mean size (0.14 eV without RPBE)"}, "clean": {"rev-vdW-DF2": 0.09, "r²SCAN+rVV10": 0.12, "optB88-vdW": 0.05, "RPBE": 0.05}}, "top_above_the_free_molecule_eV": {"covered": {"rev-vdW-DF2": 0.11, "r²SCAN+rVV10": 0.06, "optB88-vdW": 0.14, "RPBE": 1.23, "range": "1.17 eV, 304% of their mean size (0.08 eV without RPBE)", "signs": "agree"}, "clean": {"rev-vdW-DF2": -0.33, "r²SCAN+rVV10": -0.38, "optB88-vdW": -0.32, "RPBE": 0.19}}, "top_above_the_products_eV": {"covered": {"rev-vdW-DF2": 1.35, "r²SCAN+rVV10": 1.53, "optB88-vdW": 1.14, "RPBE": 1.26, "range": "0.39 eV, 30% of their mean size (0.39 eV without RPBE)"}, "clean": {"rev-vdW-DF2": 1.1, "r²SCAN+rVV10": 1.25, "optB88-vdW": 1.02, "RPBE": 1.0}}, "reaction_energy_eV": {"covered": {"rev-vdW-DF2": -1.06, "r²SCAN+rVV10": -1.26, "optB88-vdW": -0.73, "RPBE": -0.27, "range": "0.99 eV, 119% of their mean size (0.53 eV without RPBE)", "signs": "agree"}, "clean": {"rev-vdW-DF2": -1.01, "r²SCAN+rVV10": -1.13, "optB88-vdW": -0.97, "RPBE": -0.95}}, "rise_of_the_top_from_the_clean_face_eV": {"rev-vdW-DF2": 0.44, "r²SCAN+rVV10": 0.44, "optB88-vdW": 0.46, "RPBE": 1.04, "range": "0.60 eV, 101% of their mean size (0.02 eV without RPBE)", "signs": "agree"}, "rates": {"about": "By transition-state theory, at kT/h over the highest in free energy of the top and the two sides, with no tunnelling, diffusion or count of equivalent paths. Where two fragments meet, a constant is per site, and is to be multiplied by both coverages. The adsorbate's atoms vibrate harmonically on a rigid slab, with imaginary modes and those under 50 cm⁻¹ raised to that, which understates the entropy of what is loosely bound. They leave out the layer's own vibrations and the entropy of its arrangements.", "°C": [200, 300, 400], "forward": {"rev-vdW-DF2_zero_point_change_to_the_top_eV": 0.02, "rev-vdW-DF2_prefactor_over_the_top_at_300_°C_per_s": "5.5e+10", "log10_rate_constant_per_s": {"rev-vdW-DF2": [7.4, 8.0, 8.3], "r²SCAN+rVV10": [7.7, 8.2, 8.6], "optB88-vdW": [6.2, 7.0, 7.5], "RPBE": [0.0, 1.8, 3.1], "range": [7.7, 6.4, 5.5], "range_without_RPBE": [1.5, 1.2, 1.1]}}, "backward": {"rev-vdW-DF2_zero_point_change_to_the_top_eV": 0.03, "rev-vdW-DF2_prefactor_over_the_top_at_300_°C_per_s": "9.6e+12", "log10_rate_constant_per_s": {"rev-vdW-DF2": [-1.8, 0.8, 2.6], "r²SCAN+rVV10": [-3.7, -0.8, 1.3], "optB88-vdW": [0.5, 2.7, 4.2], "RPBE": [-0.9, 1.6, 3.3], "range": [4.2, 3.5, 2.9], "range_without_RPBE": [4.2, 3.5, 2.9]}}, "from_the_gas": {"about": "Of an ideal gas that is trapped at every collision, and then either leaves or takes this step, on 15 sites a nm². It assumes a free way to where the path begins, which may be a ready hole in the layer, so the real chance may be orders of magnitude lower.", "collisions_per_site_and_s_at_10_Pa": [14000.0, 13000.0, 12000.0], "log10_chance_per_collision_if_the_way_in_is_free": {"rev-vdW-DF2": [-5.1, -4.7, -4.4], "r²SCAN+rVV10": [-4.5, -4.2, -4.0], "optB88-vdW": [-5.4, -5.0, -4.6], "RPBE": [-17.0, -14.5, -12.8], "range": [12.5, 10.3, 8.8], "range_without_RPBE": [0.9, 0.8, 0.6]}}}, "in_rev-vdW-DF2": {"apart": {"SiH4*": "it lies clear of the slab", "H*": "H to 1 Rh", "SiH3*": "Si to 2 Rh; H to 1 Rh"}, "along_the_path": {"before": {"eV_against_the_top_on_the_structures_mesh": -0.18, "parting_Si1–H2_Å": 1.48, "bonded": "no bond to the slab"}, "top": {"eV_against_the_top_on_the_structures_mesh": 0.0, "parting_Si1–H2_Å": 1.49, "bonded": "Si to 1 Rh; H to 1 Rh"}, "after": {"eV_against_the_top_on_the_structures_mesh": -0.55, "parting_Si1–H2_Å": 2.59, "bonded": "Si to 2 Rh and 1 Si; H to 2 Rh; H to 1 Rh"}}, "at_the_top": {"bonds_to_the_slab_Å": {"Si1–Rh(s)": [2.91], "H4–Rh(s)": [1.75]}, "own_bonds_Å": {"Si1–H2": 1.49, "Si1–H3": 1.48, "Si1–H4": 1.56, "Si1–H5": 1.49}, "bader_charge_e": 0.15, "bader_charges_e": {"Si1": 2.56, "H2": -0.63, "H3": -0.64, "H4": -0.54, "H5": -0.6}, "work_function_eV": {"the_layer_alone": 6.07, "with_it": 5.88}, "wavenumbers_cm-1": "104i 109 176 220 433 466 778 787 866 884 1223 1784 2092 2172 2222", "to_the_nearest_spectators_Å": ["H2–Cl(l) 2.68", "Si1–Cl(l) 3.14", "Si1–Cl(l) 3.25"], "structure_Å": "Si1 0.00 0.00 1.82; H2 1.40 0.09 1.31; H3 -0.67 -1.31 1.69; H4 -0.81 1.03 0.98; H5 -0.12 0.61 3.17; Rh(s) -0.84 1.01 -0.78; Cl(l) 3.95 0.32 2.07; Cl(l) 1.79 -2.57 2.04; Cl(l) -3.20 0.51 2.08"}}, "notes": ["SiH4* is bound differently on the clean face (Si to 1 Rh; H to 1 Rh), so the two faces' values are of unlike states.", "In RPBE the reactant lies above the free molecule at this structure, so barriers and rates from that state mean little there."], "doubts": ["The barrier to getting through the layer from the gas has no estimate here, and may be what limits this step.", "Some of these results are doubtful; see the notes after them."], "notes_on_the_results": {"doubts": ["In rev-vdW-DF2 1 of 5 starts of SiH3* on the clean face didn't stay as they were. The lowest of those became SiH2* + H*, 0.12 eV below the given state, which may be short-lived."]}, "run_times": ["a search for a fragment's layers with the learned potential PET-MAD (116 atoms): 2,883 s on 16 vCPUs (AMD EPYC).", "anneals by molecular dynamics, and relaxations with a learned potential, and not DFT (110 atoms): 41 s on one shared H100.", "relaxations with a learned potential, and not DFT (110 atoms): 1 s on one shared H100.", "rev-vdW-DF2 relaxation of a slab in our DFT code, 4 runs (110 atoms): 100 to 126 s each on 16 vCPUs (AMD EPYC).", "rev-vdW-DF2 single point on a slab in our DFT code, with a search for lower electronic states, 4 runs (110 to 115 atoms): 65 to 501 s each on 16 vCPUs (AMD EPYC, Intel Xeon).", "a search for a fragment's poses with the learned potential PET-MAD (101 atoms): 139 s on 16 vCPUs (AMD EPYC).", "a search for a step's saddles with the learned potential PET-MAD, 2 runs (101 to 115 atoms): 1,566 to 1,831 s each on 16 vCPUs (AMD EPYC, Intel Xeon).", "a search for a fragment's poses among spectators with the learned potential PET-MAD (115 atoms): 301 s on 16 vCPUs (AMD EPYC).", "rev-vdW-DF2 search for a saddle and its ends in our DFT code, with the learned potential PET-MAD choosing the steps (115 atoms): 1,330 s on 16 vCPUs (Intel Xeon).", "r²SCAN+rVV10 single point on a slab in our DFT code, with a search for lower electronic states, 2 runs (110 to 115 atoms): 309 to 607 s each on 16 vCPUs (Intel Xeon).", "optB88-vdW single point on a slab in our DFT code, with a search for lower electronic states, 2 runs (110 to 115 atoms): 49 to 112 s each on 16 vCPUs (Intel Xeon).", "RPBE single point on a slab in our DFT code, with a search for lower electronic states, 2 runs (110 to 115 atoms): 29 to 36 s each on 16 vCPUs (AMD EPYC).", "rev-vdW-DF2 force constants of an adsorbate by finite differences in our DFT code (115 atoms): 717 s on 16 vCPUs (AMD EPYC)."]}